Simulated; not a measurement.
{"formula": "Cu2GeS3", "space_group": "Cc", "property": "the elastic constants, and the bulk, shear and Young's moduli", "method": {"name": "small strains, starting from the crystal as relaxed in r²SCAN+D4", "program": "our DFT code", "run_in": "r²SCAN+D4", "as_run": ["Our DFT code strained the relaxed crystal, in r²SCAN+D4."], "in_general": "The cell is strained slightly along each independent direction, its atoms are relaxed, and the elastic constants are read from the stresses, in the ground state's own method and magnetic order. The moduli are Hill's means for a dense polycrystal at 0 K. They say how a perfect crystal gives at first, and nothing of when it yields or breaks. Our DFT code, VASP or ABINIT gives the forces and stresses, and our own scripts fit the constants to them. Outside our DFT code they also relax the atoms, and they correct VASP's stress for its cutoff."}, "notes": ["Our DFT code strained the relaxed crystal, in r²SCAN+D4."], "values": {"bulk_modulus_in_GPa": 85, "shear_modulus_in_GPa": 37, "Young's_modulus_in_GPa": 98}, "structure": {"cell": {"a": 6.394, "b": 11.167, "c": 6.413, "beta": 109.02}, "sites": [["Cu", "4a", 0, 0.0848, 0], ["Cu", "4a", 0.0037, 0.2525, 0.4996], ["Ge", "4a", 0.0198, 0.4125, 0.0189], ["S", "4a", 0.379, 0.0824, 0.1331], ["S", "4a", 0.3802, 0.2474, 0.6261], ["S", "4a", 0.3843, 0.4155, 0.1243]], "relaxed_in": "r²SCAN+D4", "starting_structure": "a calculated one from the Materials Project"}, "notes_on_the_results": {"notes": ["Elastic constants in GPa (atoms relaxed under strains of about 1%, x along a and y in the plane of a and b): C₁₁ = 149, C₁₂ = 59.6, C₁₃ = 50.5, C₂₂ = 150, C₂₃ = 51.1, C₃₃ = 147, C₄₄ = 30.9, C₅₅ = 31.7, C₆₆ = 42.8, C₁₅ = 13.8, C₂₅ = −13.7, C₃₅ = 0.9, C₄₆ = −12.5.", "A polycrystal, by Hill's mean: bulk modulus 85.3 GPa, shear modulus 37.2 GPa, Young's modulus 97.5 GPa, Poisson's ratio 0.31.", "A scan of these strained cells with the program dftd4 found no sharp step in D4."]}, "run_times": {"this_calculation": ["Our DFT code, r²SCAN+D4 relaxation in a fixed cell for the elastic constants, 9 runs (12 atoms, 11×11×11 k-mesh): from 3.3 min (5 steps) to 21 min (6 steps) on 16 vCPUs, summing to 70 min.", "dftd4, D4 dispersion coefficients under strain (12 atoms): 1 s on 4 vCPUs (AMD EPYC).", "Together these used 19 vCPU-hours."]}}